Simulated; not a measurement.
{"material": "Zr₂Cu on GaAs(001)", "family": "metallic compounds on III–V and II–VI semiconductors", "design": {"semiconductor": "GaAs", "face": "(001)", "contact": "Zr2Cu"}, "name": "Zr₂Cu on GaAs(001)", "semiconductor": "GaAs", "semiconductor_face": "(001)", "contact": "Zr2Cu", "contact_structure": "relaxed from COD 1524981", "contact_space_group": "I4/mmm", "spin": "none, so any magnetic order is left out", "terminating_element": null, "segregated_element": null, "method": "Periodic cells of alternating semiconductor and contact, each with two interfaces and its own orientation of the contact, which takes the strain. The learned potential PET-MAD chose each cell's endings and arrangement. Our DFT code then relaxed all but the semiconductor's middle in r²SCAN (PAW, 480 eV). A barrier joins r²SCAN's Fermi level to the bulk's HSE06 band edges through the electrostatic potential in that middle, with spin–orbit coupling in the valence edge. It and the interface energy are means of the cell's two interfaces. The interface energy is against the bulk semiconductor and the strained contact, whose strain energy is the learned potential's, at the chemical potentials given, which are in the middle of any range that is left free, and against the pure element for any added atoms. That with no reservoir has each cell at the potentials that favour it least, of those that the two crystals allow. A relaxation has settled once its forces are under 0.12 eV/Å and the next step promises under 0.03 eV, or once they are under 0.35 eV/Å and two steps have gained under 0.03 eV.", "check_against_measurements": {"summary": "This method failed its comparison with measurements on such contacts. Against 47 published barriers of cleanly laid contacts on III–V crystals, nearly all pure metals and two on an antimony-covered face, it was 0.30 eV off (root mean square), and 0.19 eV too low on average. The difference between two contacts on one crystal was 0.22 eV off, which is worse than the 0.17 eV of predicting none, though the difference between two semiconductors under one metal did beat that. These compounds, the ordered alloys and interface energies are unchecked. So these values are this method's, and aren't known to be a real contact's.", "properties": {}}, "notes": ["arsenic's chemical potential is against its layers as r²SCAN relaxed them, which lie much further apart than in grey arsenic", "every interface is clean and at 0 K; the search lets the outer 3 to 4 Å of each crystal mix, which for a reactive metal can take up most or all of the contact, as that may be only 11 Å thick", "the search is short and can miss the lowest arrangement, and the barriers have no image lowering or band bending", "the k-mesh is shifted to leave out the zone's centre, so states at a band's very edge aren't sampled; a negative barrier means that the Fermi level lies in the band, and its size is rough", "VASP supplied the band edges' small steps from the k-mesh to the true extrema, and the spin–orbit shift"], "caution": "Some of these results are doubtful; see the notes after them.", "electron_barrier_eV": 0.43, "hole_barrier_eV": 0.79, "hse06_band_gap_eV": 1.23, "interface_energy_J_per_m2": -0.77, "interface_energy_with_no_reservoir_J_per_m2": -0.3, "values_are": "means over the cells", "cells_without_a_result": 0, "barrier_standard_error_eV": 0.14, "barrier_standard_error_is": "from the 0.14 eV by which such a contact's cells usually scatter", "chemical_potentials_against_the_elements_eV": {"Ga": -0.45, "As": -0.45, "Zr": -0.1, "Cu": -0.2}, "cells": [{"contact_face": "(001)", "contact_strains_percent": [-1.5, -1.5], "area_angstrom2": 80.4, "formula": "As46Cu16Ga38Zr42", "electron_barrier_eV": 0.43, "hole_barrier_eV": 0.79, "interface_energy_J_per_m2": -0.77, "rough_electron_barriers_at_the_semiconductors_upper_and_lower_faces_from_the_field_in_its_middle_eV": [0.32, 0.55], "k_mesh": [4, 4, 1], "largest_force_eV_per_angstrom": 0.117, "relaxation_settled": true, "thickest_mixed_layer_angstrom": 3.0, "contact_atoms": 58, "contact_atoms_over_3.6_angstrom_from_the_semiconductors": 25, "structure_from_the_learned_potential": {"lattice_angstrom": [[4.01, 8.019, 0.0], [-8.019, 4.01, 0.0], [3.964, 2.392, 37.182]], "species": ["Zr", "Zr", "Zr", "Zr", "Zr", "Zr", "Zr", "Zr", "As", "As", "As", "As", "As", "Zr", "Zr", "Zr", "Ga", "Zr", "Zr", "Ga", "Zr", "As", "Ga", "As", "Ga", "As", "As", "As", "As", "Ga", "Ga", "Ga", "Ga", "Ga", "As", "As", "As", "As", "As", "Ga", "Ga", "Ga", "Ga", "Ga", "As", "As", "As", "As", "As", "Ga", "Ga", "Ga", "Ga", "Ga", "As", "As", "As", "As", "As", "Ga", "Ga", "Ga", "Ga", "Ga", "As", "As", "As", "As", "As", "Ga", "Ga", "Ga", "Ga", "Ga", "As", "As", "As", "As", "As", "Ga", "Ga", "Ga", "Ga", "Ga", "As", "As", "As", "As", "As", "Ga", "Ga", "Ga", "Zr", "Zr", "Zr", "Zr", "As", "Ga", "As", "As", "As", "As", "Zr", "Zr", "Zr", "Zr", "Zr", "Zr", "Zr", "Zr", "Cu", "Cu", "Cu", "Cu", "Cu", "Cu", "Cu", "Cu", "Zr", "Zr", "Zr", "Zr", "Zr", "Zr", "Zr", "Zr", "Zr", "Zr", "Zr", "Zr", "Zr", "Zr", "Zr", "Zr", "Cu", "Cu", "Cu", "Cu", "Cu", "Cu", "Cu", "Cu"], "cartesian_positions_angstrom": [[-6.805, 3.729, -14.763], [-1.696, 9.007, -14.429], [-3.333, 4.897, -14.299], [0.241, 2.848, -14.293], [-2.702, 1.988, -14.104], [-4.635, 7.986, -13.941], [-0.708, 6.137, -14.192], [2.205, 7.119, -13.807], [-5.648, 5.54, -13.251], [1.051, 4.785, -12.665], [-3.466, 10.211, -12.61], [-0.119, 8.322, -12.369], [-0.757, 1.375, -12.134], [-5.008, 3.152, -11.944], [-1.504, 4.072, -11.636], [-2.623, 8.058, -11.181], [-3.749, 5.624, -11.321], [-6.317, 6.723, -10.864], [0.812, 6.459, -10.684], [-3.116, 1.913, -10.506], [-3.973, 11.586, -10.178], [-4.974, 9.06, -10.081], [-1.668, 5.992, -9.583], [-5.493, 4.254, -9.455], [-0.634, 2.288, -9.473], [1.704, 8.259, -8.826], [-2.081, 8.156, -8.49], [-1.94, 4.001, -8.327], [-5.976, 7.738, -8.305], [-7.868, 3.928, -7.375], [-4.146, 4.023, -7.263], [-0.089, 8.098, -7.079], [-3.96, 7.972, -6.934], [0.053, 4.09, -6.903], [-4.047, 2.082, -5.715], [-4.015, 5.922, -5.667], [-4.017, 10.058, -5.683], [0.028, 1.922, -5.739], [0.017, 6.119, -5.629], [2.005, 6.015, -4.253], [-2.005, 2.005, -4.253], [-2.005, 6.015, -4.253], [-2.005, 10.024, -4.253], [-6.015, 6.015, -4.253], [2.005, 8.019, -2.835], [-2.005, 4.01, -2.835], [-2.005, 8.019, -2.835], [-6.015, 4.01, -2.835], [2.005, 4.01, -2.835], [-4.01, 8.019, -1.418], [4.01, 8.019, -1.418], [0.0, 4.01, -1.418], [0.0, 8.019, -1.418], [-4.01, 4.01, -1.418], [-4.01, 10.024, 0.0], [0.0, 2.005, 0.0], [0.0, 6.015, 0.0], [-4.01, 2.005, 0.0], [-4.01, 6.015, 0.0], [-2.005, 6.015, 1.418], [-2.005, 10.024, 1.418], [-6.015, 6.015, 1.418], [2.005, 6.015, 1.418], [-2.005, 2.005, 1.418], [-2.005, 8.019, 2.835], [-6.015, 4.01, 2.835], [2.005, 4.01, 2.835], [2.005, 8.019, 2.835], [-2.005, 4.01, 2.835], [0.0, 4.01, 4.253], [0.0, 8.019, 4.253], [-4.01, 4.01, 4.253], [-4.01, 8.019, 4.253], [0.0, 0.0, 4.253], [-0.025, 5.999, 5.689], [-4.037, 2.03, 5.702], [-4.04, 5.99, 5.675], [-3.923, 10.037, 5.641], [0.014, 2.006, 5.705], [2.084, 5.918, 6.953], [-2.014, 2.102, 7.071], [-2.005, 9.988, 7.174], [-2.062, 5.937, 7.104], [-6.002, 6.022, 7.149], [2.012, 7.959, 8.318], [-2.313, 7.913, 8.565], [-5.799, 8.056, 8.524], [-2.25, 3.979, 8.655], [-6.131, 4.16, 8.887], [-0.0, 4.701, 9.396], [-0.082, 7.418, 9.484], [-0.32, 1.254, 9.713], [-1.859, 9.847, 10.308], [2.245, 6.105, 10.445], [-5.231, 5.121, 11.36], [-1.754, 3.28, 11.355], [0.97, 4.071, 11.892], [0.263, 7.541, 11.934], [-2.736, 5.894, 12.031], [-1.031, 0.511, 12.047], [-3.748, 9.32, 12.042], [-4.329, 2.676, 12.196], [-1.738, 8.358, 13.62], [-2.716, 11.376, 13.639], [2.218, 6.317, 13.697], [-4.738, 7.311, 13.674], [0.31, 2.272, 13.791], [-0.732, 5.318, 13.831], [1.256, 9.386, 14.071], [-3.707, 4.402, 14.165], [-0.936, 10.303, 15.604], [0.147, 7.327, 15.578], [3.398, 8.341, 15.56], [-3.664, 9.376, 15.508], [-2.628, 6.522, 15.556], [-1.532, 3.291, 15.61], [1.196, 4.218, 15.609], [-5.917, 5.305, 15.598], [1.297, 9.349, 17.339], [2.276, 6.355, 17.188], [-2.783, 11.36, 17.33], [-1.738, 8.362, 17.262], [-0.77, 5.321, 17.274], [0.245, 2.266, 17.404], [-4.733, 7.294, 17.173], [-3.745, 4.302, 17.319], [-0.789, 10.299, 19.427], [0.274, 7.333, 19.443], [3.241, 8.317, 19.643], [-3.731, 9.292, 19.484], [-2.735, 6.362, 19.392], [-1.782, 3.374, 19.536], [1.287, 4.329, 19.356], [-5.709, 5.32, 19.554], [-2.594, 11.348, 21.312], [-1.562, 8.454, 21.274], [1.043, 9.434, 21.223], [2.269, 6.138, 21.11], [-4.998, 7.368, 21.214], [-4.01, 4.056, 21.215], [-0.508, 5.353, 21.147], [0.425, 2.427, 21.182]]}, "structure_relaxed_in_r2scan": {"lattice_angstrom": [[4.01, 8.019, 0.0], [-8.019, 4.01, 0.0], [3.955, 2.424, 37.206]], "species": ["Zr", "Zr", "Zr", "Zr", "Zr", "Zr", "Zr", "Zr", "As", "As", "As", "As", "As", "Zr", "Zr", "Zr", "Ga", "Zr", "Zr", "Ga", "Zr", "As", "Ga", "As", "Ga", "As", "As", "As", "As", "Ga", "Ga", "Ga", "Ga", "Ga", "As", "As", "As", "As", "As", "Ga", "Ga", "Ga", "Ga", "Ga", "As", "As", "As", "As", "As", "Ga", "Ga", "Ga", "Ga", "Ga", "As", "As", "As", "As", "As", "Ga", "Ga", "Ga", "Ga", "Ga", "As", "As", "As", "As", "As", "Ga", "Ga", "Ga", "Ga", "Ga", "As", "As", "As", "As", "As", "Ga", "Ga", "Ga", "Ga", "Ga", "As", "As", "As", "As", "As", "Ga", "Ga", "Ga", "Zr", "Zr", "Zr", "Zr", "As", "Ga", "As", "As", "As", "As", "Zr", "Zr", "Zr", "Zr", "Zr", "Zr", "Zr", "Zr", "Cu", "Cu", "Cu", "Cu", "Cu", "Cu", "Cu", "Cu", "Zr", "Zr", "Zr", "Zr", "Zr", "Zr", "Zr", "Zr", "Zr", "Zr", "Zr", "Zr", "Zr", "Zr", "Zr", "Zr", "Cu", "Cu", "Cu", "Cu", "Cu", "Cu", "Cu", "Cu"], "cartesian_positions_angstrom": [[-6.836, 3.726, -14.806], [-1.698, 9.011, -14.454], [-3.355, 4.885, -14.258], [0.214, 2.874, -14.322], [-2.697, 1.973, -14.065], [-4.677, 7.942, -13.897], [-0.724, 6.137, -14.163], [2.192, 7.127, -13.67], [-5.718, 5.492, -13.21], [1.048, 4.794, -12.648], [-3.485, 10.178, -12.618], [-0.142, 8.311, -12.354], [-0.728, 1.428, -12.098], [-5.04, 3.118, -11.944], [-1.509, 4.072, -11.64], [-2.634, 8.059, -11.201], [-3.762, 5.628, -11.353], [-6.324, 6.756, -10.853], [0.807, 6.456, -10.623], [-3.114, 1.907, -10.499], [-3.973, 11.583, -10.187], [-4.975, 9.062, -10.078], [-1.689, 5.972, -9.593], [-5.453, 4.265, -9.516], [-0.59, 2.284, -9.437], [1.721, 8.279, -8.825], [-2.054, 8.153, -8.512], [-1.932, 3.993, -8.301], [-5.976, 7.76, -8.276], [-7.843, 3.929, -7.372], [-4.163, 4.036, -7.288], [-0.072, 8.104, -7.096], [-3.942, 7.984, -6.948], [0.065, 4.1, -6.881], [-4.049, 2.087, -5.713], [-4.009, 5.934, -5.664], [-4.012, 10.066, -5.668], [0.024, 1.92, -5.718], [0.016, 6.135, -5.619], [2.005, 6.015, -4.253], [-2.005, 2.005, -4.253], [-2.005, 6.015, -4.253], [-2.005, 10.024, -4.253], [-6.015, 6.015, -4.253], [2.005, 8.019, -2.835], [-2.005, 4.01, -2.835], [-2.005, 8.019, -2.835], [-6.015, 4.01, -2.835], [2.005, 4.01, -2.835], [-4.01, 8.019, -1.418], [4.01, 8.019, -1.418], [0.0, 4.01, -1.418], [0.0, 8.019, -1.418], [-4.01, 4.01, -1.418], [-4.01, 10.024, 0.0], [0.0, 2.005, 0.0], [0.0, 6.015, 0.0], [-4.01, 2.005, 0.0], [-4.01, 6.015, 0.0], [-2.005, 6.015, 1.418], [-2.005, 10.024, 1.418], [-6.015, 6.015, 1.418], [2.005, 6.015, 1.418], [-2.005, 2.005, 1.418], [-2.005, 8.019, 2.835], [-6.015, 4.01, 2.835], [2.005, 4.01, 2.835], [2.005, 8.019, 2.835], [-2.005, 4.01, 2.835], [0.0, 4.01, 4.253], [0.0, 8.019, 4.253], [-4.01, 4.01, 4.253], [-4.01, 8.019, 4.253], [0.0, 0.0, 4.253], [-0.029, 6.004, 5.671], [-4.03, 2.032, 5.697], [-4.045, 5.998, 5.67], [-3.914, 10.034, 5.624], [0.018, 2.004, 5.689], [2.087, 5.924, 6.926], [-2.002, 2.106, 7.073], [-2.002, 10.023, 7.175], [-2.061, 5.939, 7.098], [-6.014, 6.029, 7.159], [1.996, 7.952, 8.309], [-2.298, 7.939, 8.53], [-5.779, 8.084, 8.51], [-2.205, 3.994, 8.652], [-6.13, 4.154, 8.857], [0.027, 4.729, 9.412], [-0.103, 7.395, 9.51], [-0.326, 1.223, 9.708], [-1.814, 9.83, 10.314], [2.311, 6.141, 10.44], [-5.215, 5.025, 11.346], [-1.741, 3.283, 11.363], [0.952, 4.096, 11.883], [0.272, 7.532, 11.936], [-2.761, 5.871, 12.005], [-0.949, 0.521, 12.071], [-3.724, 9.309, 12.004], [-4.297, 2.612, 12.235], [-1.731, 8.365, 13.611], [-2.713, 11.357, 13.595], [2.194, 6.262, 13.65], [-4.713, 7.278, 13.601], [0.341, 2.304, 13.828], [-0.779, 5.348, 13.818], [1.294, 9.352, 14.095], [-3.712, 4.389, 14.18], [-0.96, 10.318, 15.592], [0.152, 7.306, 15.576], [3.438, 8.311, 15.536], [-3.663, 9.368, 15.48], [-2.636, 6.538, 15.537], [-1.512, 3.312, 15.586], [1.166, 4.287, 15.613], [-5.918, 5.222, 15.612], [1.287, 9.346, 17.343], [2.265, 6.384, 17.226], [-2.801, 11.33, 17.358], [-1.74, 8.363, 17.251], [-0.78, 5.322, 17.268], [0.22, 2.254, 17.377], [-4.765, 7.307, 17.113], [-3.746, 4.29, 17.294], [-0.795, 10.317, 19.446], [0.226, 7.346, 19.453], [3.24, 8.315, 19.667], [-3.745, 9.263, 19.5], [-2.759, 6.341, 19.374], [-1.787, 3.372, 19.552], [1.268, 4.318, 19.359], [-5.699, 5.333, 19.532], [-2.58, 11.36, 21.33], [-1.564, 8.487, 21.283], [0.99, 9.437, 21.287], [2.191, 6.13, 21.114], [-5.025, 7.38, 21.255], [-4.053, 4.044, 21.306], [-0.476, 5.367, 21.189], [0.44, 2.423, 21.219]]}}], "notes_on_the_results": {"notes": ["in cell 1 the two interfaces together are rich in the semiconductor's anions, as the search could choose among a face's endings and add atoms; a real contact with fewer to draw on could have another barrier", "in its cell the two crystals have mixed, so the interface isn't abrupt: the barrier there is that of the mixed layer found, and not of the contact's own crystal and face, and the interface energy includes the heat of that reaction, as far as this thin cell and short search let it go", "the search could add or remove atoms at the chemical potentials given, as if from a reservoir, and the interface energy includes what that gained; had the two crystals been their only source, with pure elements left over, the same cells would give −0.30 J/m², or less if those elements reacted in turn", "the calculated gap is 0.2 to 0.4 eV narrower than the measured one"]}, "run_times": ["structure search with the learned potential PET-MAD (142 atoms): 855 s on 16 vCPUs (AMD EPYC).", "r²SCAN relaxation in our DFT code (142 atoms): 138 s on 16 vCPUs (AMD EPYC).", "r²SCAN single point in our DFT code (142 atoms): 493 s on 60 vCPUs (AMD EPYC)."]}